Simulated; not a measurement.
{"material": "amorphous Si₇₂Y₂₈ oxide", "family": "silicate, aluminate and oxynitride glasses", "design": {"Al": 0, "Mg": 0, "Sr": 0, "La": 0, "Y": 28, "Sc": 0, "Ta": 0, "Ti": 0, "nitrogen": 0}, "nominal_atomic_percent": {"Si": 25.18, "Y": 9.79, "O": 65.03}, "method": "A learned potential (a NEP fitted to r²SCAN) cooled 16 melts of about 401 atoms from 3976 K at 7 K/ps in LAMMPS. Anions were kept from pairing in the melts, and any percentage of N in the name is of the anions. The densities and neighbours are the potential's, at 300 K, over the 16 that stayed amorphous. The mean coordination counts the anions around a cation, which lie within 2.1 Å of Si and 3 Å of Y. The neighbours are counted in the same way. The rest are means over small cells, which the potential quenched faster. r²SCAN in the DFT code relaxed the atoms without spin, in a cell whose volume the potential had set, and HSE06 was run on the result. A gap lies between a cell's highest filled and lowest empty levels at Γ, so tail and defect states count. The formation energy is from the elements' crystals and O₂ and N₂ molecules, with no correction. The quench is many orders of magnitude faster than any real melt's, and the glass has no hydrogen or pores, so a deposited film may be denser or lighter. This composition may crystallise or unmix when it is really melted.", "check_against_measurements": {"summary": "This method's density was compared with 56 measurements on bulk silicate, aluminate and oxynitride glasses, of which 23 were new after the potential's last refit. It was 4% low on average and 11% low at worst, in the only glass with Ta, and a change between two glasses was off by 3.7% (root mean square). Only one glass had Ti, and every one with nitrogen also had Mg, Sr, Sc, Y or La. The number density is the same quantity over the known mean mass, so it has the same errors. No deposited film was compared, and nor was any gap, formation energy or coordination number.", "properties": {"density": {"bar": "met", "least_change_taken_as_resolved": "8%"}, "number density": {"bar": "met", "least_change_taken_as_resolved": "8%"}}}, "density_g_per_cm3": {"mean": 3.019, "standard_error": 0.012}, "atoms_per_nm3": {"mean": 69.452, "standard_error": 0.255}, "mean_coordination": {"mean": 4.641, "standard_error": 0.01}, "formation_energy_ev_per_atom": {"mean": -3.148, "standard_error": 0.002}, "r2scan_gap_ev": {"mean": 4.821, "standard_error": 0.049}, "hse06_gap_ev": {"mean": 5.903, "standard_error": 0.058}, "each_glass_density_g_per_cm3": [3.04, 2.987, 2.973, 2.979, 2.992, 3.054, 3.062, 2.951, 3.062, 3.038, 3.049, 3.076, 3.028, 2.918, 3.057, 3.045], "neighbours": {"Si": {"O": {"number": 4.004, "distance_angstrom": 1.63}}, "Y": {"O": {"number": 6.28, "distance_angstrom": 2.36}}}, "small_cells": {"asked": 6, "relaxed": 6, "with_hse06": 6, "whose_relaxation_ended_early": 0, "with_crystalline_order": 0}, "run_times": ["a learned potential's quench at 7 K/ps in LAMMPS, 4 melts to a run, 4 runs (398 to 403 atoms): 2,765 to 2,810 s each on 4 vCPUs (AMD EPYC).", "a learned potential's quench of 6 small cells in LAMMPS (80 atoms): 167 s on 4 vCPUs (AMD EPYC).", "r²SCAN relaxation, 6 runs (80 atoms): 29 to 70 s each on 16 vCPUs (Intel Xeon).", "r²SCAN single point, 6 runs (80 atoms): 7 to 16 s each on 16 vCPUs (Intel Xeon).", "HSE06 single point, 6 runs (80 atoms): 14 to 29 s each on 16 vCPUs (Intel Xeon)."]}